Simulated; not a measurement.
{"formula": "Pt9Ga3B4", "space_group": "P-62c", "property": "vacancy", "of": {"defect": "Ga vacancy", "charge": 0}, "method": {"name": "r²SCAN supercell, relaxed in a fixed cell", "program": "dft", "known_error": "In 25 pure metals the vacancy's energy was 0.3 eV from the measured one on average and up to 1.1 eV off; no alloy or metallic compound was checked, and of magnetic compounds only two oxides, whose O vacancies were 0.3 and 0.9 eV too high."}, "notes": ["It is in a supercell of 96 atoms that repeats every 10.9 Å.", "In the compound the chemical potential of Ga is at most its element's, and wherever it is lower, the vacancy costs less by as much.", "The values leave out spin–orbit coupling."], "values": {"formation_energy_with_its_atom_put_in_its_element_eV": 1.73, "the_same_with_no_atom_moved_eV": 1.96, "element_as": "α-Ga (space group Cmce)", "change_of_net_moment_muB": 0.0}, "structure": {"cell": {"a": 8.729, "c": 6.54}, "sites": [["Pt", "6h", 0.1852, 0.0073, 0.25], ["Pt", "12i", 0.1847, 0.7252, 0.0223], ["Ga", "6h", 0.4929, 0.0574, 0.25], ["B", "2c", "1/3", "2/3", 0.25], ["B", "6g", 0.8199, 0, 0]], "relaxed_in": "r²SCAN", "starting_structure": "a measured one from the Crystallography Open Database"}, "ground_state": {"method": "r²SCAN", "program": "dft", "energy_above_hull_meV_per_atom": 0, "magnetic_order": "none"}, "notes_on_the_results": {"notes": ["Relaxing moves the nearest atoms: 7 Pt by between 0.13 Å inwards and 0.05 Å outwards; 1 B by 0.05 Å inwards.", "A learned potential (PET-OMat) gave DFT its first guess, and found no other low minimum by pushing the atoms around this vacancy."]}, "run_times": {"this_property": ["The learned potential PET-OMat, relaxations of a supercell with a vacancy (95 atoms, 1 defect position): 57 s on 16 vCPUs (AMD EPYC).", "r²SCAN relaxation in a fixed cell, 2 runs (3×3×3 k-mesh, 4 steps): 3.7 min (95 atoms) and 3.9 min (96 atoms) on 16 vCPUs (Intel Xeon).", "r²SCAN single point, 5 runs: from 3.4 min (32 atoms, 336 k-points) to 15 min (95 atoms, 112 k-points) on 16 vCPUs (Intel Xeon), summing to 38 min.", "r²SCAN single point (32 atoms, 81 k-points): 66 s on 4 vCPUs (Intel Xeon).", "Together these used 13 vCPU-hours.", "Its runs, timed or not, include those on the perfect crystal, but not any shared ones behind its element's energy."]}}